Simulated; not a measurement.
{"formula": "LiGa4I5", "space_group": "I4", "property": "Bader charges", "method": {"name": "r²SCAN+rVV10, with Bader's analysis of the density", "program": "our DFT code", "known_error": "In our tests on over 100 crystals, our DFT code's and VASP's mean charges of an element differed by 0.01 e in the median, and by about 0.3 e at most, in perchlorates, where our DFT code's match a calculation with all the electrons."}, "notes": ["A Bader charge is not an oxidation state: in a salt it's usually smaller, and in an alloy it also counts how the atoms share the space.", "Our own script averages the atoms' charges, and gives any maximum of the density on a bond between two like atoms of a non-metal or metalloid to those atoms.", "The values leave out spin–orbit coupling.", "The remaining notes are on the crystal's structure and ground state.", "The gap of a halide in r²SCAN+rVV10 is typically 25 to 35% too narrow, by our tests."], "structure": {"cell": {"a": 10.118, "c": 6.456}, "sites": [["Li", "2a", 0, 0, 0], ["Ga", "8c", 0.1001, 0.3, 0.5341], ["I", "2a", 0, 0, 0.5398], ["I", "8c", 0.099, 0.2795, 0.0349]], "relaxed_in": "r²SCAN+rVV10", "starting_structure": "a calculated one from the Alexandria database"}, "values": {"mean_charges_e": {"Li": 0.91, "Ga": 0.55, "I": -0.62}, "mean_basin_volumes_Å3": {"Li": 4.5, "Ga": 24.2, "I": 45.8}}, "ground_state": {"method": "r²SCAN+rVV10", "program": "our DFT code", "energy_above_hull_meV_per_atom": 109, "magnetic_order": "none"}, "run_times": {"this_property": ["Our DFT code, r²SCAN+rVV10 single point with Bader charges (10 atoms, 108 k-points): 45 s on 4 vCPUs (Intel Xeon)."]}}